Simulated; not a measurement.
{"formula": "TaOI2", "space_group": "C2/m", "property": "electric field gradients and quadrupole couplings", "method": {"name": "r²SCAN+rVV10", "program": "dft", "known_error": "In our tests on 74 crystals, 83 quadrupole couplings of various elements lay typically 10% from the measured ones, and within 25% four times in five, though small ones can be far off."}, "notes": ["The gradients are for atoms at rest. Vzz is the tensor's principal value of largest size. A coupling is the size of eQVzz/h, for the isotope's tabulated quadrupole moment Q (Stone, IAEA, INDC(NDS)-0833, 2021). A site's number counts its element's sites in the structure's order.", "Spin–orbit coupling is left out, which can move the gradients at and beside Ta and I. In our tests it moved some heavy elements' by next to nothing, and Bi's in Bi₂Se₃ by over half.", "The remaining notes are on the crystal's structure and ground state.", "The gap of a halide in r²SCAN+rVV10 is typically 25 to 35% too narrow, by our tests."], "structure": {"cell": {"a": 15.443, "b": 3.864, "c": 7.461, "beta": 105.29}, "sites": [["Ta", "4i", 0.0004, 0, 0.2945], ["O", "4i", 0.5007, 0, 0.2874], ["I", "4i", 0.1263, 0, 0.0679], ["I", "4i", 0.1547, 0, 0.5863]], "relaxed_in": "r²SCAN+rVV10", "starting_structure": "a measured one from the Crystallography Open Database"}, "values": {"sites": {"Ta": {"Vzz_1e21_V_per_m2": -62.8, "asymmetry": 0.2, "isotope": "181Ta", "quadrupole_coupling_size_MHz": 4815, "highest_NQR_line_MHz": 1028}, "O": {"Vzz_1e21_V_per_m2": -1.79, "asymmetry": 0.05, "isotope": "17O", "quadrupole_coupling_size_MHz": 1.11, "highest_NQR_line_MHz": 0.332}, "I1": {"Vzz_1e21_V_per_m2": -33.4, "asymmetry": 0.66, "Vzz_axis": "along b", "isotope": "127I", "quadrupole_coupling_size_MHz": 556, "highest_NQR_line_MHz": 156}, "I2": {"Vzz_1e21_V_per_m2": -32.7, "asymmetry": 0.27, "Vzz_axis": "along b", "isotope": "127I", "quadrupole_coupling_size_MHz": 545, "highest_NQR_line_MHz": 161}}}, "ground_state": {"method": "r²SCAN+rVV10", "program": "dft", "energy_above_hull_meV_per_atom": 0, "magnetic_order": "none"}, "notes_on_the_results": {"notes": ["By Löwdin's projections, I1's p orbital along the axis of Vzz holds 1.88 electrons, and the two across it 1.68 each on average; I2's p orbital along the axis of Vzz holds 1.84 electrons, and the two across it 1.62 each on average. These counts move charge from anions to cations, so they compare only between sites with like neighbours, and to about 0.03 electron. In our tests such counts followed large changes of a gradient, but not always those of about 10%."]}, "run_times": {"this_property": ["r²SCAN+rVV10 single point with electric field gradients (8 atoms, 200 k-points): 54 s on 4 vCPUs (Intel Xeon).", "r²SCAN+rVV10 single point (8 atoms, 200 k-points): 80 s on 4 vCPUs (Intel Xeon).", "Together these used 8.9 vCPU-minutes."]}}